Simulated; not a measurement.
{"formula": "Fe10OF19", "space_group": "Amm2", "property": "band gap and magnetic moments under pressure", "method": {"name": "r²SCAN+U (U = 2.5 eV on Fe), from cells of slightly less and more volume with the shape and atoms relaxed, at 0 K", "program": "dft", "known_error": "In our tests of r²SCAN on nine mostly stiff crystals without moments, the gap's dE/d ln V was on average 1.0 eV from the measured one and its dE/dP 7 meV per GPa, though a soft crystal's error per GPa can be many times that, and those tests say nothing of a magnet's slopes."}, "notes": ["The remaining notes are on the crystal's structure and ground state.", "In our tests on five chlorides and bromides, the gap in r²SCAN with a U was up to 1.5 eV too narrow. We have tested no fluoride, whose gap may be several eV too narrow.", "r²SCAN+U can choose the wrong magnetic order, or give one to a crystal that really has none."], "structure": {"cell": {"a": 3.253, "b": 6.693, "c": 33.291}, "sites": [["Fe", "2a", 0, 0, 0], ["Fe", "2a", 0, 0, 0.1952], ["Fe", "2a", 0, 0, 0.3966], ["Fe", "2a", 0, 0, 0.5975], ["Fe", "2a", 0, 0, 0.798], ["Fe", "2b", 0.5, 0, 0.0895], ["Fe", "2b", 0.5, 0, 0.2961], ["Fe", "2b", 0.5, 0, 0.4967], ["Fe", "2b", 0.5, 0, 0.6976], ["Fe", "2b", 0.5, 0, 0.8989], ["O", "2a", 0, 0, 0.0587], ["F", "2a", 0, 0, 0.1346], ["F", "2a", 0, 0, 0.2553], ["F", "2a", 0, 0, 0.3365], ["F", "2a", 0, 0, 0.4566], ["F", "2a", 0, 0, 0.5383], ["F", "2a", 0, 0, 0.6569], ["F", "2a", 0, 0, 0.7376], ["F", "2a", 0, 0, 0.8578], ["F", "2a", 0, 0, 0.9392], ["F", "4e", 0.5, 0.201, 0.1957], ["F", "4e", 0.5, 0.2013, 0.397], ["F", "4e", 0.5, 0.2014, 0.7967], ["F", "4e", 0.5, 0.204, 0.997], ["F", "4e", 0.5, 0.2068, 0.5988]], "relaxed_in": "r²SCAN+U (U = 2.5 eV on Fe)", "starting_structure": "a calculated one from the Materials Project"}, "values": {"gap_slope_with_pressure_meV_per_GPa": -12.7, "gap_slope_with_log_volume_eV": 1.43, "least_direct_gap_slope_with_log_volume_eV": null, "log_moment_slope_with_log_volume": 0.07, "hydrostatic_bulk_modulus_GPa": 113}, "ground_state": {"method": "r²SCAN+U", "program": "dft", "energy_above_hull_meV_per_atom": 10, "band_gap_eV": 0.47, "magnetic_order": "ferrimagnetic"}, "notes_on_the_results": {"notes": ["With 2% less and more volume (steps of 0.02 in ln V), and the shape and atoms relaxed, in the same magnetic order, the pressure changes by +2.35 and −2.16 GPa, which is a bulk modulus of 113 GPa. Each 1% of volume changes a by 0.19%, b by 0.41% and c by 0.39%.", "The r²SCAN+U gap changes by −27 meV when squeezed and by +30 meV when stretched, so dE/d ln V is 1.43 eV and dE/dP is −12.7 meV per GPa.", "The least direct gap is given no slope, since the cell folds the bands of a smaller one.", "The integral of the spin density's size, which is 1.32 μB per atom, changes by −0.15% when squeezed and by +0.14% when stretched, so d ln m/d ln V is 0.07. The net moment doesn't change."]}, "run_times": {"this_property": ["r²SCAN+U relaxation in a fixed cell, 6 runs (30 atoms, 120 k-points, spin-polarised): from 97 s (2 steps) to 6.0 min (6 steps) on 16 vCPUs (Intel Xeon), summing to 21 min.", "r²SCAN+U single point with band energies, 3 runs (30 atoms, 120 k-points, bands at 38 k-points, spin-polarised): 43 s to 1.7 min each on 16 vCPUs, summing to 4.0 min.", "Together these used 6.6 vCPU-hours."]}}